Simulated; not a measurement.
{"material": "amorphous SiO₂/largely crystalline HfO₂ with an oxide layer of 75% Dy and 25% Ge", "family": "dipole layers between amorphous silica and largely crystalline hafnia", "design": {"dopant": "Ge", "codopant": "Dy", "share": 75}, "added_cations_1e14_per_cm2": {"Dy": 5.44, "Ge": 1.81}, "method": "Learned potentials made this structure. NEP89 quenched the two films, and PET-MAD relaxed them, and then, with every mass set to 25 u, melted the middle of the stack at 5000 K, held it at 3200 K for 4.5 ps, cooled it to 1400 K in 9 ps and then to 100 K, and relaxed it. r²SCAN in our DFT code at 500 eV (PAW, Γ point, dipole correction) then relaxed it for up to 12 steps, towards 0.12 eV/Å. Atoms tagged 0 stayed where the potentials put them, and those tagged 2 moved as one body. The undoped stacks' and crystalline oxides' values were calculated beforehand in our DFT code, with the same PAW files. A threshold shift is the vacuum step of a blank, which is the same stack with a layer of HfO₂, less this stack's. The learned potential is poor for open 4f shells, so it melted Y in place of Dy, and only the DFT relaxation tells the two apart. There Dy is trivalent, with its 4f electrons held in the core, so their levels are left out of the gap.", "check_against_measurements": "This method missed its check: for six elements, differences between mean shifts were 0.32 V off, where 0.25 was allowed and predicting no change gives 0.44. That supports a large change's direction, and not its size. The other quantities are unchecked. Measured with Dy alone, in other stacks: about −0.25 V from a 1 nm cap, of which an unknown share reached the interface (Van Elshocht et al., Journal of Vacuum Science and Technology B 27, 209, 2009). No measured shift was compared for Ge.", "limits": "There is no silicon channel, gate metal or fixed charge, and the layer was put at the interface by hand. The potentials have no explicit long-range electrostatics. PET-MAD's energies favour large dipoles more than r²SCAN's do, so it probably exaggerates differences between layers. The slab's free faces can set its gap. The melt's height is fixed by an assumed volume for each oxide, which the added thickness mostly repeats.", "note": "This is one small glass. Its step scatters from glass to glass by 0.6 to 1.2 V, depending on the layer, so only the mean of many is a prediction. A state's shares are as our DFT code divides it among the atoms, and another division would give other shares.", "caution": "Some of these results are doubtful; see the notes after them.", "zero_of_the_shifts": "The blank only adds HfO₂ to HfO₂, which should shift nothing, yet its vacuum step lies 0.26 ± 0.05 V from that of the stack with no layer, for an unknown cause. So the zero of these shifts is unsure by about that much, and those from the blank were mostly more negative than the measured ones.", "threshold_shift_of_all_cells_V": {"mean": -0.312, "standard_error": 0.073, "cells": 125, "mean_from_the_stack_with_no_layer": -0.043}, "r2SCAN": {"vacuum_step_hafnia_less_silica_eV": -1.031, "slab_gap_eV": 4.256, "highest_filled_state_shares": {"O": 0.95, "Si": 0.02, "Hf": 0.01, "Dy": 0.01, "Ge": 0.01}, "lowest_empty_state_shares": {"O": 0.41, "Si": 0.0, "Hf": 0.56, "Dy": 0.01, "Ge": 0.01}, "threshold_shift_V": -0.831, "largest_force_left_eV_per_angstrom": 0.113, "dopants": {"Dy": {"effective_coordination_number": 5.45, "oxygen_bond_angstrom": 2.281, "share_of_its_oxygens_on_Si": 0.42, "share_of_its_oxygens_on_Hf": 0.62}, "Ge": {"effective_coordination_number": 3.91, "oxygen_bond_angstrom": 1.757, "share_of_its_oxygens_on_Si": 0.12, "share_of_its_oxygens_on_Hf": 0.75}}, "Si_O_Si_bridges": 40, "oxygens_on_one_Si": 16, "O_O_bonds": 0}, "structure_from_the_learned_potentials": {"cell_angstrom": [10.5, 10.5, 29.0], "elements": "O O O O Si O Si O O O O O Si O O Si Si Si O Si Si O O O Si O Si O O Si O O O Si O O O O O Si Si O O Si O O O O O Si Si O O O O O O Si Si O Si O O O Si Si O O Si O O Si O Hf Hf O O O O O O O O O O O O Hf O O Hf Hf O O O Hf Hf O O Hf O Hf Hf O Hf Hf Hf Hf O O Hf O Hf O O O O O O O O O O Hf O O O O Hf Hf Hf Hf O O O O Hf O Hf O O Hf O O Dy O O O Dy Dy O Ge Ge Dy O Dy O O Dy O O O O O O", "tags": "010011110010000101000110111100010010000011101100100010111111000110101101212112222211122112221222111211121121112222121111211121222112122222212111111111111111111111111", "positions_angstrom": [[7.958, 3.794, 7.559], [6.156, 8.382, 9.92], [5.118, 6.359, 5.259], [9.864, 5.05, 6.008], [2.968, 9.568, 9.51], [0.88, 2.828, 9.689], [4.472, 4.425, 10.023], [5.813, 0.505, 15.726], [9.252, 0.925, 7.71], [0.346, 1.408, 5.577], [4.503, 4.198, 11.654], [6.62, 9.999, 7.573], [1.799, 3.466, 8.521], [5.679, 4.941, 7.348], [5.818, 0.955, 5.4], [0.845, 7.215, 11.839], [1.825, 1.175, 6.255], [5.739, 0.414, 17.372], [1.164, 7.209, 6.466], [4.845, 2.131, 5.951], [5.746, 4.946, 5.715], [5.94, 3.836, 9.572], [5.832, 4.712, 13.882], [1.703, 10.051, 6.26], [1.037, 1.316, 10.325], [4.212, 6.057, 9.918], [6.931, 7.402, 10.983], [6.468, 5.93, 11.494], [5.318, 7.782, 7.588], [0.31, 5.913, 7.04], [3.46, 8.271, 5.914], [6.533, 0.71, 12.826], [8.858, 8.914, 8.739], [5.643, 9.071, 8.522], [3.316, 8.493, 10.7], [2.117, 8.838, 8.339], [7.311, 4.863, 5.25], [4.976, 3.59, 5.199], [1.847, 2.175, 7.543], [2.095, 8.552, 6.741], [9.463, 7.531, 9.336], [1.189, 8.618, 12.672], [7.879, 0.527, 10.242], [9.296, 1.217, 6.081], [10.36, 6.446, 12.851], [3.271, 3.752, 9.174], [4.357, 10.012, 8.84], [9.771, 6.56, 8.065], [8.305, 6.935, 10.274], [6.4, 3.652, 8.032], [5.002, 7.804, 5.988], [8.697, 2.614, 5.505], [0.168, 7.728, 10.431], [8.28, 0.032, 5.531], [10.401, 0.275, 9.845], [8.488, 2.324, 12.331], [2.09, 6.298, 11.434], [9.009, 0.045, 9.087], [7.926, 0.854, 11.892], [4.367, 6.738, 12.522], [6.719, 10.214, 5.936], [3.318, 1.574, 5.677], [5.481, 2.404, 7.461], [1.006, 1.571, 11.868], [9.09, 2.663, 16.344], [8.514, 4.124, 6.062], [2.389, 0.47, 10.0], [6.064, 8.851, 5.311], [5.331, 5.356, 12.511], [5.014, 4.722, 17.333], [1.253, 4.799, 7.772], [3.538, 6.94, 11.105], [6.258, 2.408, 21.978], [8.387, 9.904, 19.683], [7.722, 2.406, 23.37], [7.008, 10.047, 17.983], [10.268, 4.199, 20.026], [1.004, 5.908, 21.981], [1.005, 9.413, 21.977], [1.007, 2.411, 21.987], [8.98, 9.421, 21.78], [3.769, 7.662, 23.736], [7.517, 4.149, 19.93], [2.361, 5.926, 18.759], [4.328, 7.181, 17.589], [6.575, 4.154, 23.8], [3.732, 9.422, 21.781], [10.215, 1.775, 13.293], [3.903, 2.919, 15.244], [3.767, 4.16, 23.747], [5.145, 7.656, 22.271], [7.727, 5.905, 23.369], [6.29, 6.135, 18.869], [1.33, 7.661, 23.79], [8.983, 2.409, 21.788], [5.139, 0.658, 22.27], [2.486, 7.34, 16.931], [2.101, 8.73, 18.544], [7.44, 8.108, 19.829], [10.389, 0.661, 22.272], [4.864, 0.604, 20.198], [6.033, 8.157, 18.292], [3.606, 9.605, 19.711], [6.58, 7.656, 23.796], [4.297, 5.836, 19.306], [8.679, 2.621, 19.734], [7.727, 9.41, 23.366], [3.942, 2.256, 19.374], [10.127, 0.6, 20.057], [5.319, 1.846, 17.96], [2.477, 5.908, 23.366], [6.254, 9.408, 21.981], [2.476, 2.41, 23.375], [9.014, 4.16, 23.744], [2.425, 0.755, 19.497], [1.323, 0.658, 23.799], [8.852, 6.236, 15.36], [10.316, 3.762, 16.485], [2.732, 8.494, 15.26], [8.859, 5.919, 18.135], [9.014, 0.658, 23.745], [9.573, 9.237, 18.071], [4.621, 4.03, 20.087], [9.094, 7.938, 16.438], [6.572, 0.658, 23.796], [1.166, 0.571, 16.921], [3.765, 0.661, 23.743], [1.326, 4.162, 23.801], [10.392, 7.661, 22.268], [8.027, 6.081, 19.945], [0.794, 10.291, 18.547], [10.391, 4.158, 22.276], [10.179, 7.202, 20.09], [8.982, 5.911, 21.784], [9.019, 7.662, 23.737], [3.734, 5.906, 21.784], [2.476, 9.413, 23.365], [3.732, 2.413, 21.789], [5.139, 4.155, 22.275], [7.043, 7.542, 16.743], [6.256, 5.904, 21.984], [0.344, 5.813, 18.899], [4.684, 7.787, 20.08], [2.541, 5.411, 15.937], [7.143, 5.328, 16.76], [0.486, 6.828, 17.012], [8.002, 8.996, 14.943], [0.679, 3.374, 14.007], [1.622, 2.178, 15.73], [9.14, 8.344, 13.244], [9.108, 10.42, 12.561], [3.64, 4.109, 16.521], [1.455, 9.286, 14.353], [6.184, 9.444, 14.139], [1.413, 0.498, 14.205], [6.018, 2.569, 14.465], [9.558, 1.573, 15.255], [7.634, 3.307, 15.829], [0.297, 5.317, 14.938], [4.62, 9.761, 17.877], [10.497, 8.581, 15.05], [2.795, 3.074, 17.728], [7.521, 1.057, 20.09], [7.096, 8.278, 12.356], [8.871, 2.087, 17.831]]}, "structure_after_r2SCAN": {"cell_angstrom": [10.5, 10.5, 29.0], "elements": "O O O O Si O Si O O O O O Si O O Si Si Si O Si Si O O O Si O Si O O Si O O O Si O O O O O Si Si O O Si O O O O O Si Si O O O O O O Si Si O Si O O O Si Si O O Si O O Si O Hf Hf O O O O O O O O O O O O Hf O O Hf Hf O O O Hf Hf O O Hf O Hf Hf O Hf Hf Hf Hf O O Hf O Hf O O O O O O O O O O Hf O O O O Hf Hf Hf Hf O O O O Hf O Hf O O Hf O O Dy O O O Dy Dy O Ge Ge Dy O Dy O O Dy O O O O O O", "tags": "010011110010000101000110111100010010000011101100100010111111000110101101212112222211122112221222111211121121112222121111211121222112122222212111111111111111111111111", "positions_angstrom": [[7.958, 3.794, 7.559], [6.145, 8.354, 9.898], [5.118, 6.359, 5.259], [9.864, 5.05, 6.008], [2.95, 9.598, 9.493], [0.805, 2.842, 9.619], [4.463, 4.422, 10.041], [5.396, 0.606, 15.382], [9.252, 0.925, 7.71], [0.346, 1.408, 5.577], [4.519, 4.209, 11.686], [6.62, 9.999, 7.573], [1.799, 3.466, 8.521], [5.679, 4.941, 7.348], [5.818, 0.955, 5.4], [0.792, 7.262, 11.721], [1.825, 1.175, 6.255], [5.22, 0.503, 17.015], [1.164, 7.209, 6.466], [4.845, 2.131, 5.951], [5.746, 4.946, 5.715], [5.924, 3.84, 9.57], [5.654, 4.894, 13.952], [1.703, 10.051, 6.26], [0.97, 1.341, 10.278], [4.18, 6.049, 9.918], [6.905, 7.403, 10.981], [6.452, 5.921, 11.479], [5.318, 7.782, 7.588], [0.31, 5.913, 7.04], [3.46, 8.271, 5.914], [6.309, 0.692, 12.661], [8.858, 8.914, 8.739], [5.643, 9.071, 8.522], [3.284, 8.525, 10.68], [2.117, 8.838, 8.339], [7.311, 4.863, 5.25], [4.976, 3.59, 5.199], [1.847, 2.175, 7.543], [2.095, 8.552, 6.741], [9.459, 7.54, 9.314], [1.021, 8.704, 12.502], [7.696, 0.485, 10.078], [9.296, 1.217, 6.081], [10.235, 6.496, 12.64], [3.254, 3.73, 9.218], [4.357, 10.012, 8.84], [9.771, 6.56, 8.065], [8.344, 7.011, 10.356], [6.4, 3.652, 8.032], [5.002, 7.804, 5.988], [8.697, 2.614, 5.505], [0.248, 7.733, 10.264], [8.28, 0.032, 5.531], [10.298, 0.309, 9.874], [8.242, 2.344, 12.02], [2.064, 6.335, 11.44], [8.941, 0.043, 9.062], [7.673, 0.844, 11.724], [4.342, 6.816, 12.474], [6.719, 10.214, 5.936], [3.318, 1.574, 5.677], [5.481, 2.404, 7.461], [0.964, 1.666, 11.802], [8.638, 2.719, 16.032], [8.514, 4.124, 6.062], [2.322, 0.493, 9.939], [6.064, 8.851, 5.311], [5.279, 5.445, 12.504], [4.533, 4.814, 16.888], [1.253, 4.799, 7.772], [3.495, 6.973, 11.072], [5.646, 2.451, 21.535], [7.806, 9.96, 19.277], [7.111, 2.449, 22.928], [6.483, 10.108, 17.575], [9.662, 4.213, 19.592], [0.393, 5.952, 21.538], [0.393, 9.456, 21.535], [0.396, 2.455, 21.545], [8.369, 9.465, 21.337], [3.157, 7.705, 23.294], [6.948, 4.228, 19.407], [1.843, 5.953, 18.382], [3.768, 7.251, 17.17], [5.963, 4.197, 23.357], [3.12, 9.466, 21.339], [9.942, 1.836, 13.015], [3.478, 2.982, 14.835], [3.155, 4.203, 23.305], [4.533, 7.7, 21.828], [7.116, 5.948, 22.927], [5.782, 6.23, 18.32], [0.718, 7.704, 23.347], [8.371, 2.452, 21.346], [4.527, 0.702, 21.827], [1.958, 7.457, 16.502], [1.545, 8.78, 18.136], [6.871, 8.157, 19.371], [9.777, 0.705, 21.83], [4.293, 0.65, 19.765], [5.502, 8.208, 17.786], [3.072, 9.636, 19.27], [5.968, 7.7, 23.353], [3.789, 5.886, 18.847], [8.066, 2.665, 19.31], [7.116, 9.453, 22.924], [3.371, 2.316, 18.982], [9.535, 0.666, 19.675], [4.771, 1.927, 17.575], [1.865, 5.952, 22.924], [5.643, 9.451, 21.538], [1.864, 2.453, 22.932], [8.403, 4.204, 23.301], [1.873, 0.806, 19.106], [0.711, 0.702, 23.356], [8.43, 6.436, 14.836], [9.807, 3.867, 16.242], [2.621, 8.679, 14.988], [8.297, 6.123, 17.593], [8.402, 0.701, 23.302], [9.061, 9.262, 17.75], [4.077, 4.084, 19.66], [8.735, 7.913, 16.187], [5.96, 0.702, 23.353], [0.655, 0.594, 16.582], [3.153, 0.705, 23.301], [0.715, 4.206, 23.359], [9.78, 7.705, 21.825], [7.495, 6.149, 19.434], [0.247, 10.357, 18.205], [9.779, 4.201, 21.833], [9.617, 7.19, 19.637], [8.37, 5.954, 21.341], [8.407, 7.706, 23.294], [3.123, 5.95, 21.341], [1.864, 9.456, 22.922], [3.12, 2.457, 21.346], [4.528, 4.198, 21.832], [6.398, 7.73, 16.077], [5.644, 5.948, 21.542], [-0.154, 5.786, 18.488], [4.147, 7.834, 19.633], [2.076, 5.508, 15.51], [6.58, 5.445, 16.101], [0.01, 6.745, 16.666], [8.003, 9.233, 14.795], [0.308, 3.46, 13.761], [1.148, 2.272, 15.506], [9.042, 8.385, 13.11], [8.902, 10.454, 12.367], [3.18, 4.202, 16.066], [1.268, 9.392, 14.161], [6.066, 9.349, 14.137], [1.056, 0.573, 14.012], [5.583, 2.513, 14.154], [9.21, 1.694, 14.931], [7.181, 3.314, 15.512], [-0.118, 5.375, 14.631], [4.094, 9.839, 17.448], [10.466, 8.462, 14.948], [2.312, 3.186, 17.308], [6.916, 1.102, 19.674], [6.974, 8.272, 12.352], [8.424, 2.023, 17.464]]}, "notes_on_the_results": {"known_limit": "Where our DFT code holds a lanthanide's 4f shell in the core, it uses pslibrary's PAW files with an added f projector. That projector was set by agreement with VASP, so a repeat in VASP isn't wholly independent. "}, "run_times": ["melt and quench of 2 cells with the learned potential PET-MAD, 64 runs (165 atoms): 2,456 to 5,057 s each on 4 vCPUs (AMD EPYC, Intel Xeon).", "r²SCAN relaxation in our DFT code, 128 runs (165 atoms): 150 to 1,393 s each on 16 vCPUs (AMD EPYC, Intel Xeon).", "HSE06 single point in our DFT code, 3 runs (165 atoms): 461 to 1,679 s each on 16 vCPUs (AMD EPYC, Intel Xeon)."]}